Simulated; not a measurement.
{"formula": "Rb2UO2Cl4·2H2O", "space_group": "P-1", "property": "Seebeck coefficient against doping and temperature", "of": {"carriers": "electrons"}, "method": {"name": "Boltzmann equation at a constant relaxation time, on HSE06's bands with spin–orbit coupling, as our own script fitted them to its levels and r²SCAN's", "program": "The DFT code and BoltzTraP2 26.3.1", "known_error": "In our only tests with gaps over 1 eV in r²SCAN, on three oxides and TiCoSb, whose gaps reach 2.2 eV, it fell short of all 14 measured coefficients, typically by a third."}, "notes": ["BoltzTraP2 interpolated the bands from 78 k-points that symmetry leaves distinct, and misses further points near the edges by about 1 meV.", "Each mass is that of one parabolic band with as many electrons and the same conductivity or Seebeck coefficient.", "The values without an axis are for grains of all orientations side by side. In so low a symmetry the axes are the conductivity's principal ones, which are found anew at each doping and temperature.", "While one sign of carrier conducts, the coefficient depends on how the relaxation time changes with energy, and not on its length. The second set of values has scattering in proportion to the density of states, which in doped crystals missed measurements by more, nearly always falling short, and sometimes had the wrong sign.", "The highest power factor is sought among the dopings of 10¹⁷ to 10²¹ per cm³ that give the coefficient the carriers' own sign, and leave the Fermi level within 0.5 eV of the gap.", "Doping only moves the Fermi level in the static crystal's bands, which is crude at 10²¹ per cm³. Phonon drag and polarons are left out, and whether the crystal can be so doped or so heated isn't calculated.", "The remaining notes are on the crystal's structure and ground state.", "Where empty 5f levels set the gap, that in r²SCAN can be far narrower than a hybrid functional's, and we haven't tested it against measurement.", "With spin–orbit coupling a gap in r²SCAN is usually too narrow, so it needn't be nearer the real one than the gap without."], "caution": "Some of these results are doubtful; see the notes after them.", "values": {"net_doping_per_cm3": [1e+18, 1e+19, 1e+20, 1e+21], "seebeck_coefficient_microvolt_per_K": {"300 K": [-754, -555, -356, -145], "600 K": [-762, -563, -364, -154], "900 K": [-770, -571, -372, -164]}, "seebeck_coefficient_with_scattering_by_density_of_states_microvolt_per_K": {"300 K": [-749, -551, -351, -144], "600 K": [-764, -565, -366, -158], "900 K": [-774, -575, -376, -169]}, "seebeck_coefficient_by_axis_microvolt_per_K": {"best conducting": {"300 K": [-755, -556, -357, -146], "600 K": [-762, -563, -364, -154], "900 K": [-770, -571, -372, -164]}, "second": {"300 K": [-749, -551, -351, -140], "600 K": [-759, -561, -361, -152], "900 K": [-768, -570, -370, -163]}, "third": {"300 K": [-758, -560, -360, -150], "600 K": [-766, -567, -368, -159], "900 K": [-775, -576, -377, -170]}}, "conductivity_over_relaxation_time_1e18_per_ohm_m_s": {"300 K": [0.0002, 0.0019, 0.019, 0.16], "600 K": [9.2e-05, 0.00092, 0.0091, 0.078], "900 K": [5.7e-05, 0.00056, 0.0056, 0.048]}, "conductivity_over_relaxation_time_by_axis_1e18_per_ohm_m_s": {"best conducting": {"300 K": [0.00043, 0.0043, 0.042, 0.36], "600 K": [0.0002, 0.002, 0.02, 0.17], "900 K": [0.00013, 0.0013, 0.012, 0.11]}, "second": {"300 K": [0.00013, 0.0013, 0.012, 0.1], "600 K": [5.8e-05, 0.00058, 0.0057, 0.049], "900 K": [3.5e-05, 0.00035, 0.0035, 0.03]}, "third": {"300 K": [2.8e-05, 0.00028, 0.0027, 0.023], "600 K": [1.3e-05, 0.00013, 0.0013, 0.012], "900 K": [8.4e-06, 8.4e-05, 0.00083, 0.0073]}}, "fermi_level_above_the_conduction_band_bottom_eV": {"300 K": [-0.21, -0.15, -0.09, -0.03], "600 K": [-0.44, -0.32, -0.2, -0.07], "900 K": [-0.67, -0.5, -0.32, -0.13]}, "conductivity_mass_in_electron_masses": {"300 K": [140, 140, 150, 170], "600 K": [310, 310, 310, 360], "900 K": [500, 500, 510, 580]}, "seebeck_mass_in_electron_masses": {"300 K": [7.5, 7.5, 7.3, 5.8], "600 K": [4.0, 4.0, 3.9, 3.2], "900 K": [2.8, 2.8, 2.8, 2.3]}, "highest_power_factor_over_relaxation_time_1e10_W_per_m_K2_s": {"300 K": 0.4, "600 K": 0.21, "900 K": 0.14}, "doping_at_that_power_factor_per_cm3": {"300 K": 5e+20, "600 K": 6e+20, "900 K": 6e+20}, "seebeck_coefficient_at_that_power_factor_microvolt_per_K": {"300 K": -204, "600 K": -206, "900 K": -208}, "gap_of_these_bands_eV": 3.94}, "structure": {"cell": {"a": 6.834, "b": 6.916, "c": 7.444, "alpha": 91.94, "beta": 100.98, "gamma": 118.91}, "sites": [["Rb", "2i", 0.4301, 0.7588, 0.2571], ["U", "1a", 0, 0, 0], ["O", "2i", 0.2497, 0.9836, 0.9882], ["O", "2i", 0.2502, 0.7701, 0.5767], ["H", "2i", 0.1017, 0.7586, 0.5691], ["H", "2i", 0.2536, 0.6684, 0.6615], ["Cl", "2i", 0.1692, 0.3831, 0.8588], ["Cl", "2i", 0.2074, 0.2236, 0.3431]], "relaxed_in": "r²SCAN", "starting_structure": "a measured one from the Crystallography Open Database"}, "ground_state": {"method": "r²SCAN", "program": "dft", "energy_above_hull_meV_per_atom": 0, "magnetic_order": "none"}, "notes_on_the_results": {"notes": ["The electrons are so heavy that they may hop rather than move in bands, which the calculation assumes.", "The bands are r²SCAN's, corrected by a fit to HSE06's own levels at 56 k-points. Near the edges the fit misses a point that is left out of it by about 13 meV, on average.", "The bands have a gap of 3.94 eV, against a gap of 2.34 eV in r²SCAN with spin–orbit coupling. HSE06 places f bands only roughly, so these results would be unreliable if the narrow f bands of U lay near a band edge, which this calculation doesn't tell.", "Within 0.3 eV of their bottom, the conduction bands have minima at the zone-boundary point k = (0, 0, 0.5) (one valley) and at the zone-boundary point k = (0, 0.5, 0) (one valley, 0.17 eV higher). Here k is in the reciprocal axes of the conventional cell. Near the valence band's top the fit misses one of HSE06's own levels by 30 meV. Valleys with a barrier of under 15 meV between them count as one.", "The electrons are so heavy that their band is probably the f band of U, so these values are unreliable."]}, "run_times": {"this_property": ["r²SCAN+SOC single point with band energies, 4 runs (15 atoms, 48 k-points): from 15 s (bands at 11 k-points) to 29 s (bands at 36 k-points) on 16 vCPUs, summing to 85 s.", "Gaussian-process model of a hybrid's correction to the bands, 4 runs: 1 to 2 s each on 4 vCPUs (AMD EPYC), summing to 5 s.", "HSE06+SOC single point with band energies, 3 runs (15 atoms, 18 k-points, light settings): from 15 min (bands at 14 k-points) to 26 min (bands at 18 k-points) on 16 vCPUs (Intel Xeon), summing to 55 min.", "BoltzTraP2, band interpolation and Boltzmann transport (15 atoms, 15 bands, 78 irreducible k-points): 5 s on 4 vCPUs (AMD EPYC).", "BoltzTraP2, band interpolation and search for valleys (15 atoms, 15 bands, 78 irreducible k-points): 2 s on 4 vCPUs (AMD EPYC).", "Together these used 15 vCPU-hours."]}}